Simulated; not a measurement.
{"material": "amorphous C₇₄H₁₉B₇ at 2.886 g/cm³", "family": "covalent amorphous films", "design": {"base": "C", "second": "H", "second_percent": 19, "third": "B", "third_percent": 7, "fourth": null, "fourth_percent": 0, "packing": 97}, "nominal_atomic_percent": {"B": 7.0, "C": 74.0, "H": 19.0}, "method": "One cell of this glass, which learned potentials quenched from the melt and DFT then relaxed. One cell's values scatter about the glass's. Springs hindered gas molecules from forming while it was hot, and where there is Si they also hinder any O from bonding to C or H. The density is an input. So fast a quench leaves far more dangling bonds than a real film has, and the composition may really crystallise or unmix. VASP then calculated the cells in r²SCAN+rVV10 at one k-point, without spin. A cell counts as relaxed if no force is over 0.15 eV/Å. A learned potential proposes how the ions follow a strain or a field, and directions in which it slides are pinned. That can leave one cell's modulus a fifth too high. The moduli are Voigt's averages, an upper bound. Neighbours are counted within 0.4 Å of the sum of their covalent radii but not across four-membered rings, and their means are over the atoms other than hydrogen. The mean bond length averages each kind of bond's median, and leaves out bonds to hydrogen. The formation energy is from the elements' crystals and molecules, whose runs had their own cutoff and k-meshes, with no correction. The electrons' responses are plain r²SCAN's. The spectrum is of independent electrons on a finer mesh, with the empty bands raised by HSE06's shift. The index is at 633 nm, from ε∞ in a finite field, with that spectrum's dispersion. A defect's absorption can pull a cell's index below √ε∞.", "check_against_measurements": {"summary": "Against measurements on deposited films, at their measured densities, this method's mean error, and its root-mean-square error in a change, were: Young's modulus 15% high and 31% (9 cases, and 4 with no value); index 31% high and 76% (10 cases, and 7 with no value); dielectric constant κ 4% low and 23% (13 cases, and 1 with no value). Over amorphous materials of all sorts, they were 1% high and 2% for 50 bond lengths, and 1% high and 13% for 53 coordination numbers. The index did no better than predicting no change. No formation energy or thermal conductivity was compared.", "properties": {"Young's modulus": {"bar": "missed, with an error in a change of 31%, against a bar of 22% and 143% for predicting no change", "least_change_taken_as_resolved": "37%"}, "dielectric constant κ": {"bar": "missed, with an error in a change of 23%, against a bar of 15% and 40% for predicting no change", "least_change_taken_as_resolved": "27%"}, "mean bond length": {"bar": "missed, with an error in a change of 2.7% among films, against a bar of 2% and 22% for predicting no change", "least_change_taken_as_resolved": "4%"}, "mean coordination number": {"bar": "missed, with an error in a change of 13% (15% among films), against a bar of 10% and 69% for predicting no change", "least_change_taken_as_resolved": "17%"}}, "failed": {"refractive index": "an error in a change of 76%, against a bar of 3.5% and 18% for predicting no change"}}, "atoms_in_the_cell": {"B": 8, "C": 86, "H": 22}, "density_g_per_cm3": 2.886, "youngs_modulus_gpa": 590.378, "mean_coordination": 3.787, "mean_bond_length_angstrom": 1.523, "formation_energy_ev_per_atom": 0.416, "pressure_gpa": 23.882, "bulk_modulus_gpa": 344.067, "shear_modulus_gpa": 243.15, "hse06_gap_between_levels_at_gamma_ev": 0.351, "failures": ["It gave no response to a field. Its ε∞ was very uneven or far too large, as a level in the gap can make it, and is left out."], "structure_from_the_learned_potential": {"cubic_cell_side_angstrom": 8.693, "positions_angstrom": {"B": [[7.908, 6.05, 0.921], [6.776, 6.959, 8.084], [6.235, 5.938, 6.861], [3.568, 2.148, 2.869], [3.405, 2.183, 0.662], [5.564, 7.706, 7.277], [5.947, 1.304, 3.375], [1.71, 6.837, 8.309]], "C": [[0.263, 5.405, 6.764], [4.531, 2.513, 1.698], [7.603, 1.395, 5.503], [5.965, 8.395, 5.929], [7.834, 6.468, 6.792], [7.59, 3.213, 3.884], [1.052, 7.742, 0.64], [4.777, 0.456, 3.975], [2.29, 4.261, 1.379], [1.109, 4.826, 1.668], [2.279, 4.611, 5.387], [8.347, 1.004, 3.28], [2.016, 0.247, 3.551], [8.448, 3.616, 8.418], [2.267, 3.304, 0.235], [3.212, 7.455, 5.223], [8.337, 3.96, 6.81], [8.236, 7.835, 6.341], [3.804, 0.04, 1.811], [5.735, 6.967, 5.666], [5.249, 1.967, 5.903], [7.511, 5.521, 4.458], [3.563, 4.82, 1.897], [0.901, 2.641, 0.016], [7.578, 0.071, 1.193], [5.424, 4.341, 4.061], [7.135, 2.448, 1.534], [4.601, 3.991, 7.095], [5.788, 5.97, 2.774], [1.737, 7.056, 5.51], [2.189, 7.563, 4.162], [6.786, 4.166, 4.705], [6.906, 3.729, 6.221], [2.19, 6.48, 3.133], [5.334, 6.615, 1.503], [3.977, 6.033, 1.123], [0.831, 5.743, 2.879], [2.604, 1.058, 6.188], [4.711, 5.724, 3.864], [3.616, 8.683, 6.083], [8.203, 1.334, 1.774], [5.105, 8.095, 1.558], [4.794, 3.956, 1.692], [5.854, 4.482, 6.893], [2.674, 3.051, 3.682], [6.67, 2.237, 6.373], [7.119, 6.466, 3.292], [7.163, 2.922, 0.102], [0.816, 1.613, 1.119], [0.327, 5.155, 4.279], [7.225, 3.644, 2.467], [4.875, 0.572, 5.473], [8.525, 7.582, 1.396], [3.939, 5.906, 8.349], [0.966, 1.332, 3.949], [2.934, 2.362, 6.338], [8.318, 6.546, 2.391], [5.877, 4.399, 2.61], [1.267, 0.682, 6.157], [0.568, 3.136, 5.894], [4.424, 6.476, 5.132], [7.281, 1.731, 4.064], [6.439, 6.113, 0.603], [3.322, 5.397, 3.27], [0.357, 1.661, 5.664], [1.561, 0.433, 0.504], [4.288, 2.592, 6.826], [6.914, 1.822, 7.803], [0.924, 8.049, 6.201], [3.163, 7.033, 7.841], [1.373, 2.691, 3.806], [0.216, 4.943, 0.419], [0.326, 3.604, 4.359], [1.186, 5.646, 5.509], [6.99, 6.259, 5.566], [7.325, 0.034, 5.875], [5.872, 1.703, 1.868], [2.827, 4.377, 4.192], [3.066, 0.657, 0.699], [4.018, 7.903, 7.292], [3.475, 0.636, 3.134], [3.58, 4.73, 7.654], [6.132, 0.276, 1.514], [1.158, 5.397, 7.984], [2.229, 4.257, 7.694], [2.0, 3.495, 6.329]], "H": [[1.014, 2.071, 7.802], [3.294, 6.832, 1.311], [6.118, 1.164, 8.136], [1.442, 2.042, 1.896], [2.29, 7.019, 2.211], [4.128, 5.667, 5.795], [6.946, 7.443, 3.745], [8.216, 8.63, 3.428], [5.139, 2.52, 4.994], [3.559, 0.3, 8.494], [5.055, 8.115, 3.755], [7.989, 4.294, 2.1], [6.349, 3.616, 8.666], [4.364, 2.079, 7.831], [1.582, 8.682, 2.592], [4.702, 3.594, 4.297], [4.945, 6.079, 8.036], [7.635, 0.131, 0.114], [6.21, 5.114, 0.296], [5.067, 4.176, 0.672], [1.49, 0.571, 8.122], [7.809, 1.213, 7.76]]}}, "structure_relaxed_by_dft": {"cubic_cell_side_angstrom": 8.693, "positions_angstrom": {"B": [[7.883, 5.898, 1.02], [6.908, 6.958, 8.029], [6.21, 5.982, 6.832], [3.579, 2.149, 2.898], [3.373, 2.174, 0.675], [5.59, 7.638, 7.24], [5.918, 1.36, 3.387], [1.737, 6.785, 8.4]], "C": [[0.28, 5.37, 6.828], [4.527, 2.502, 1.694], [7.558, 1.478, 5.471], [5.931, 8.419, 5.879], [7.808, 6.305, 7.01], [7.605, 3.274, 3.885], [1.043, 7.731, 0.689], [4.753, 0.482, 3.985], [2.306, 4.238, 1.402], [1.129, 4.774, 1.713], [2.302, 4.588, 5.434], [8.317, 1.058, 3.273], [1.996, 0.237, 3.554], [8.447, 3.583, 8.425], [2.259, 3.294, 0.245], [3.209, 7.459, 5.241], [8.342, 3.932, 6.842], [8.116, 7.8, 5.601], [3.773, 0.015, 1.813], [5.762, 6.983, 5.681], [5.218, 1.979, 5.914], [7.586, 5.57, 4.49], [3.582, 4.804, 1.916], [0.9, 2.626, 0.018], [7.581, 0.066, 1.215], [5.453, 4.376, 4.079], [7.123, 2.452, 1.532], [4.587, 3.997, 7.074], [5.804, 5.973, 2.779], [1.756, 7.03, 5.492], [2.217, 7.55, 4.145], [6.82, 4.247, 4.738], [6.908, 3.761, 6.232], [2.222, 6.47, 3.132], [5.358, 6.612, 1.503], [3.992, 6.011, 1.132], [0.869, 5.723, 2.903], [2.539, 1.011, 6.258], [4.727, 5.74, 3.872], [3.589, 8.678, 6.114], [8.189, 1.351, 1.772], [5.111, 8.09, 1.556], [4.814, 3.952, 1.7], [5.826, 4.527, 6.852], [2.718, 3.028, 3.752], [6.647, 2.27, 6.367], [7.13, 6.462, 3.309], [7.161, 2.9, 0.099], [0.8, 1.608, 1.117], [0.372, 5.156, 4.293], [7.222, 3.661, 2.465], [4.823, 0.589, 5.487], [8.565, 7.623, 1.476], [3.925, 5.9, 8.36], [0.941, 1.341, 3.975], [2.885, 2.31, 6.412], [8.346, 6.533, 2.399], [5.885, 4.405, 2.62], [1.18, 0.613, 6.166], [0.557, 3.125, 5.912], [4.442, 6.485, 5.131], [7.255, 1.81, 4.046], [6.488, 6.152, 0.612], [3.343, 5.385, 3.29], [0.343, 1.658, 5.615], [1.524, 0.422, 0.478], [4.268, 2.581, 6.857], [6.915, 1.803, 7.787], [0.803, 8.019, 5.967], [3.152, 7.038, 7.864], [1.407, 2.688, 3.849], [0.222, 4.879, 0.465], [0.343, 3.615, 4.389], [1.212, 5.629, 5.536], [7.33, 6.538, 5.571], [7.236, 0.109, 5.644], [5.853, 1.702, 1.877], [2.865, 4.363, 4.234], [3.046, 0.656, 0.698], [4.033, 7.887, 7.31], [3.463, 0.631, 3.131], [3.563, 4.739, 7.63], [6.118, 0.264, 1.521], [1.17, 5.364, 8.039], [2.219, 4.236, 7.721], [1.977, 3.473, 6.365]], "H": [[1.019, 2.071, 7.799], [3.328, 6.828, 1.333], [6.109, 1.149, 8.114], [1.424, 2.0, 1.91], [2.317, 7.011, 2.201], [4.131, 5.69, 5.799], [6.937, 7.467, 3.687], [8.158, 8.692, 3.427], [5.094, 2.54, 5.014], [3.562, 0.337, 8.481], [5.077, 8.159, 3.762], [7.982, 4.308, 2.094], [6.361, 3.608, 8.649], [4.407, 2.081, 7.85], [1.561, 0.005, 2.592], [4.744, 3.624, 4.351], [4.923, 6.057, 8.051], [7.614, 0.09, 0.127], [6.168, 5.234, 0.132], [5.117, 4.193, 0.69], [1.443, 0.557, 8.1], [7.808, 1.182, 7.721]]}}, "run_times": ["melt and quenches on learned NEPs in LAMMPS, and an anneal on PET-MAD-S 1.6, 6 runs (115 to 116 atoms): 4,013 to 4,430 s each on 4 vCPUs (Intel Xeon).", "r²SCAN+rVV10 relaxation in VASP, 6 runs (115 to 116 atoms): 271 to 798 s each on 16 vCPUs (AMD EPYC, Intel Xeon).", "r²SCAN response to a field in VASP, with no result, 2 runs: 30 to 42 s each on 16 vCPUs (Intel Xeon).", "r²SCAN+rVV10 elastic constants in VASP, 6 runs (115 to 116 atoms): 377 to 815 s each on 16 vCPUs (AMD EPYC, Intel Xeon).", "HSE06 levels in VASP, 4 runs (115 to 116 atoms): 46 to 394 s each on 16 vCPUs (AMD EPYC, Intel Xeon).", "r²SCAN optical spectrum in VASP, 4 runs (115 to 116 atoms): 148 to 366 s each on 16 vCPUs (AMD EPYC, Intel Xeon).", "r²SCAN response to a field in VASP, 2 runs (115 to 116 atoms): 320 to 1,277 s each on 16 vCPUs (AMD EPYC, Intel Xeon).", "r²SCAN+rVV10 force constants in VASP, with no result: 407 s on 16 vCPUs (AMD EPYC).", "r²SCAN+rVV10 force constants in VASP (116 atoms): 385 s on 16 vCPUs (Intel Xeon)."]}